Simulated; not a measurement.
{"material": "HfO2 with Si on 3.12% of the cation sites and uncompensated vacancies on 1.56% of the O sites, stress-free", "series": ["HfO2 with 1 Si on cation sites and n uncompensated anion vacancies, in a cell of 32 formula units, stress-free: the number n changes", "Fluorite oxides with 1 Si on cation sites and 1 uncompensated anion vacancy, in a cell of 32 formula units, stress-free: the host changes", "HfO2 with 1 X on cation sites and 1 uncompensated anion vacancy, in a cell of 32 formula units, stress-free: the element X changes", "HfO2 with n Si on cation sites and 1 uncompensated anion vacancy, in a cell of 32 formula units, stress-free: the number n changes"], "method": "Plane-wave PAW DFT in our DFT code, with static nuclei, in a neutral periodic cell of 32 formula units, Hf31SiO63. Structures were searched with the learned potential PET-MAD, which also proposed the steps, and relaxed on r²SCAN+rVV10's forces at the k-point (¼, ¼, ¼). Values in r²SCAN, PBEsol and LDA are each relaxed again in that functional, on its own lattice, and HSE06's are single points on the r²SCAN+rVV10 structures. Energies, gaps and charges are taken on four k-points that include Γ, after a search for lower electronic states, which also tries spin in the main method, and in the others if the gap is narrow. A gap is between the last filled and the first empty level there, a defect's included. The smooth cutoff is centred at 570 eV, or 510 eV in HSE06. The cell's edges are free and its angles held, but for the monoclinic phase's own. The polar phase's long axis is a, its polar and spacer layers alternate along b, and its polar axis is c. Space groups are those of the pure oxides. Each phase was tested for a plateau by relaxing its atoms further, towards 0.001 eV/Å, and then its cell if they moved, and any fall of over 0.5 meV per formula unit was kept. The cations are in one fixed quasi-random arrangement. Coordinations are Hoppe's effective ones, with their weighted bond lengths. Uncompensated vacancies were put in one at a time, and r²SCAN+rVV10 tried each on every distinct site of each stress-free phase. The search for the tetragonal phase leans against forms in which Hf and Zr lose their eighth bond, and of two searches for a sevenfold phase, one that keeps it whole is preferred to one that half collapses. Two cells' levels are lined up by the mean electrostatic potential at their O atoms. There is no vibrational, surface or interface energy.", "known_errors": ["The checks against measurements give mean differences, for r²SCAN+rVV10 unless another method is named. Our marks were set beforehand. A value's is in brackets, and changes between compositions or stresses have to be within 50% of their size, with 80% going the right way.", "The polar phase's lattice constants, against measured ones of HfO2 with Ce, Y or Zr and of ZrO2: 0.6% off on 16 values (mark 1%). This met our marks.", "The HSE06 gap, against a film of Hf0.5Zr0.5O2: 6% too high on 1 value (mark 10%). This met our marks.", "The tetragonal phase's energy over the monoclinic's at 0 K, against the heats of that change in hot HfO2 and ZrO2: 28% too high on 2 values (mark 30%); the change is 98% off. This missed our marks.", "Whether the dopants with which one lab found a high remanent polarisation (Y, La, Sr, Ba, Nd, Sm and Er) favour polar over monoclinic HfO2, at 6.25%, more than those with a low one (Al, Ga, In, Mg, Co and Ni): 42 of 42 pairs go the right way. This met our marks. The order within either group wasn't tested.", "Which way HfO2's phases move with more Y, Sr, Ba, Mg or Ce, against experiment: 5 of 6 go the right way. This met our marks. The wrong one is Mg's.", "Other dopants weren't checked, nor the effects of vacancies or strain.", "VASP's r²SCAN+rVV10 differs by 6% on 23 energies (of 36 meV per formula unit on average).", "In undoped crystals, on 33 energies (of 47 meV per formula unit on average), the differences from the RPA are 6% for r²SCAN+rVV10, 33% for r²SCAN, 13% for PBEsol, 35% for LDA and 50% for HSE06.", "A doped cell's stress-free phases are searched twice, the second time harder. So a lower form may remain.", "Another quasi-random arrangement of the dopants changed 84 energies between phases by 24% on average, and 28 meV per formula unit at most."], "energy_over_the_polar_phase_meV_per_formula_unit": {"monoclinic (P2₁/c)": {"r²SCAN+rVV10": -37.4, "r²SCAN": -58.5, "PBEsol": -54.8, "LDA": -39.5, "HSE06": -69.1, "methods_agree_on_the_sign": "yes"}, "antipolar orthorhombic (Pbca)": {"r²SCAN+rVV10": -10.6, "r²SCAN": -10.4, "PBEsol": -10.9, "LDA": -8.5, "HSE06": -9.8, "methods_agree_on_the_sign": "yes"}, "tetragonal (P4₂/nmc)": {"r²SCAN+rVV10": 38.7, "r²SCAN": 34.6, "PBEsol": 39.5, "LDA": 33.2, "HSE06": 33.3, "methods_agree_on_the_sign": "yes"}, "non-polar orthorhombic (Pbcn)": {"r²SCAN+rVV10": 74.0, "r²SCAN": 30.9, "PBEsol": 69.6, "HSE06": 9.2, "methods_agree_on_the_sign": "yes among these, but there is no value in LDA"}}, "lowest_of_these": {"r²SCAN+rVV10": "monoclinic", "r²SCAN": "monoclinic", "PBEsol": "monoclinic", "LDA": "monoclinic", "HSE06": "monoclinic"}, "changes": {"from": "HfO2 with Si on 3.12% of the cation sites, stress-free", "the monoclinic (P2₁/c) phase's energy over the polar phase's, in meV per formula unit": {"r²SCAN+rVV10": 4.9, "r²SCAN": 0.9, "PBEsol": 3.8, "LDA": 9.3, "HSE06": -0.7, "methods_agree_on_the_sign": "too close to tell"}, "the antipolar orthorhombic (Pbca) phase's energy over the polar phase's, in meV per formula unit": {"r²SCAN+rVV10": -3.9, "r²SCAN": -9.2, "PBEsol": -7.6, "LDA": -2.1, "HSE06": -11.8, "methods_agree_on_the_sign": "yes"}, "the tetragonal (P4₂/nmc) phase's energy over the polar phase's, in meV per formula unit": {"r²SCAN+rVV10": 10.6, "r²SCAN": 13.4, "PBEsol": 9.1, "LDA": 10.6, "HSE06": 7.8, "methods_agree_on_the_sign": "yes", "note": "The other case's record lists a doubt on this."}, "the non-polar orthorhombic (Pbcn) phase's energy over the polar phase's, in meV per formula unit": {"r²SCAN+rVV10": 29.9, "r²SCAN": 26.1, "PBEsol": 26.9, "HSE06": 26.5, "methods_agree_on_the_sign": "yes among these, but there is no value in LDA"}, "the polar phase's gap, in eV": {"r²SCAN+rVV10": -3.17, "r²SCAN": -3.18, "PBEsol": -2.96, "LDA": -3.03, "HSE06": -3.66, "methods_agree_on_the_sign": "yes"}, "the polar phase's last filled and first empty levels, in eV": {"HSE06": [3.61, -0.05]}}, "phases": {"polar orthorhombic (Pca2₁)": {"search": "The last vacancy had 64 distinct sites, and r²SCAN+rVV10 refined 6.", "r²SCAN+rVV10": {"a_b_c_A": [5.233, 5.0, 5.015], "volume_per_cation_site_A3": 32.81, "by_element": {"Si": {"coordination": 5.4, "bond_A": 1.809, "bader_charge_e": 3.3}, "Hf": {"coordination": 6.6, "bond_A": 2.127, "bader_charge_e": 2.69}, "O": {"coordination": 3.3, "bond_A": 2.107, "bader_charge_e": -1.38}}, "mean_anion_shifts_from_fluorite_A": {"tetragonal_along_a": 0.371, "polar_along_c": 0.274, "antipolar_along_c": 0.288}, "rms_shift_from_the_pure_phase_A": 0.12}, "r²SCAN": {"a_b_c_A": [5.25, 5.012, 5.031]}, "PBEsol": {"a_b_c_A": [5.229, 5.0, 5.014]}, "LDA": {"a_b_c_A": [5.181, 4.961, 4.969]}, "gap_eV": {"r²SCAN+rVV10": 1.73, "r²SCAN": 1.75, "PBEsol": 1.34, "LDA": 1.24, "HSE06": 2.41}, "lowest_sites_found": [{"what": "anion vacancy", "bonded_sites": ["Hf", "Hf", "Hf", "Si"], "nearest_dopant_A": 2.2}]}, "monoclinic (P2₁/c)": {"search": "The last vacancy had 64 distinct sites, and r²SCAN+rVV10 refined 6.", "r²SCAN+rVV10": {"a_b_c_A": [5.289, 5.11, 5.157], "angles_deg": [90.0, 90.0, 99.6], "volume_per_cation_site_A3": 34.36, "by_element": {"Si": {"coordination": 3.0, "bond_A": 1.721, "bader_charge_e": 1.95}, "Hf": {"coordination": 6.6, "bond_A": 2.121, "bader_charge_e": 2.72}, "O": {"coordination": 3.3, "bond_A": 2.108, "bader_charge_e": -1.37}}}, "r²SCAN": {"a_b_c_A": [5.317, 5.132, 5.158], "angles_deg": [90.0, 90.0, 99.7]}, "PBEsol": {"a_b_c_A": [5.29, 5.111, 5.157], "angles_deg": [90.0, 90.0, 99.8]}, "LDA": {"a_b_c_A": [5.234, 5.061, 5.123], "angles_deg": [90.0, 90.0, 99.8]}, "gap_eV": {"r²SCAN+rVV10": 2.45, "r²SCAN": 2.47, "PBEsol": 2.08, "LDA": 2.01, "HSE06": 3.08}, "last_filled_and_first_empty_levels'_shifts_from_the_polar_phase_eV": {"HSE06": [-1.24, -0.57]}, "lowest_sites_found": [{"what": "anion vacancy", "bonded_sites": ["Hf", "Hf", "Hf", "Si"], "nearest_dopant_A": 2.1}]}, "antipolar orthorhombic (Pbca)": {"search": "The last vacancy had 64 distinct sites, and r²SCAN+rVV10 refined 6.", "r²SCAN+rVV10": {"a_b_c_A": [5.224, 4.985, 5.057], "volume_per_cation_site_A3": 32.93, "by_element": {"Si": {"coordination": 2.9, "bond_A": 1.777, "bader_charge_e": 1.85}, "Hf": {"coordination": 6.8, "bond_A": 2.13, "bader_charge_e": 2.73}, "O": {"coordination": 3.4, "bond_A": 2.118, "bader_charge_e": -1.37}}}, "r²SCAN": {"a_b_c_A": [5.236, 5.001, 5.073]}, "PBEsol": {"a_b_c_A": [5.222, 4.985, 5.056]}, "LDA": {"a_b_c_A": [5.179, 4.942, 5.01]}, "gap_eV": {"r²SCAN+rVV10": 2.55, "r²SCAN": 2.54, "PBEsol": 2.15, "LDA": 2.06, "HSE06": 3.29}, "last_filled_and_first_empty_levels'_shifts_from_the_polar_phase_eV": {"HSE06": [-1.25, -0.38]}, "lowest_sites_found": [{"what": "anion vacancy", "bonded_sites": ["Hf", "Hf", "Si"], "nearest_dopant_A": 2.0}]}, "tetragonal (P4₂/nmc)": {"search": "The last vacancy had 12 distinct sites, and r²SCAN+rVV10 refined 6.", "r²SCAN+rVV10": {"a_b_c_A": [5.169, 5.039, 5.04], "volume_per_cation_site_A3": 32.82, "by_element": {"Si": {"coordination": 4.0, "bond_A": 1.671, "bader_charge_e": 3.3}, "Hf": {"coordination": 6.4, "bond_A": 2.129, "bader_charge_e": 2.7}, "O": {"coordination": 3.1, "bond_A": 2.099, "bader_charge_e": -1.38}}, "rms_shift_from_the_pure_phase_A": 0.19, "share_of_Hf_and_Zr_with_eight_bonds_of_those_that_vacancies_allow": 0.85}, "r²SCAN": {"a_b_c_A": [5.203, 5.068, 5.05]}, "PBEsol": {"a_b_c_A": [5.161, 5.038, 5.04]}, "LDA": {"a_b_c_A": [5.077, 4.997, 4.996]}, "gap_eV": {"r²SCAN+rVV10": 1.83, "r²SCAN": 1.91, "PBEsol": 1.48, "LDA": 1.45, "HSE06": 2.49}, "last_filled_and_first_empty_levels'_shifts_from_the_polar_phase_eV": {"HSE06": [-0.33, -0.24]}, "lowest_sites_found": [{"what": "anion vacancy", "bonded_sites": ["Hf", "Hf", "Hf", "Hf"], "nearest_dopant_A": 4.1}]}, "non-polar orthorhombic (Pbcn)": {"search": "The last vacancy had 32 distinct sites, and r²SCAN+rVV10 refined 6.", "r²SCAN+rVV10": {"a_b_c_A": [5.696, 4.898, 5.167], "volume_per_cation_site_A3": 36.05, "by_element": {"Si": {"coordination": 3.0, "bond_A": 1.761, "bader_charge_e": 2.0}, "Hf": {"coordination": 5.8, "bond_A": 2.077, "bader_charge_e": 2.73}, "O": {"coordination": 2.8, "bond_A": 2.065, "bader_charge_e": -1.38}}}, "r²SCAN": {"a_b_c_A": [5.74, 4.895, 5.192]}, "PBEsol": {"a_b_c_A": [5.704, 4.897, 5.168]}, "gap_eV": {"r²SCAN+rVV10": 2.63, "r²SCAN": 2.58, "PBEsol": 2.24, "HSE06": 3.29}, "last_filled_and_first_empty_levels'_shifts_from_the_polar_phase_eV": {"HSE06": [-1.12, -0.24]}, "lowest_sites_found": [{"what": "anion vacancy", "bonded_sites": ["Hf", "Hf", "Si"], "nearest_dopant_A": 2.1}]}}, "r²SCAN+rVV10_structure_of_the_polar_phase": {"cell_A": [[10.465, 0.0, 0.0], [0.0, 10.0, 0.0], [0.0, 0.0, 10.031]], "fractional_positions": {"Si": "0.0301 0.9908 0.0117", "Hf": "0.0176 0.0111 0.4963; 0.9848 0.2327 0.2334; 0.9730 0.2377 0.7557; 0.0156 0.5081 0.9986; 0.0125 0.5029 0.5029; 0.9851 0.7412 0.2510; 0.9836 0.7467 0.7512; 0.2368 0.0091 0.2462; 0.2223 0.0076 0.7577; 0.2709 0.2507 0.0104; 0.2657 0.2394 0.5003; 0.2327 0.5094 0.2541; 0.2309 0.5093 0.7473; 0.2663 0.7396 0.0017; 0.2632 0.7428 0.5017; 0.5145 0.0086 0.0008; 0.5153 0.0100 0.5023; 0.4904 0.2420 0.2527; 0.4794 0.2438 0.7487; 0.5194 0.5130 0.9977; 0.5159 0.5093 0.5006; 0.4851 0.7394 0.2523; 0.4820 0.7439 0.7486; 0.7341 0.0047 0.2469; 0.7338 0.0175 0.7499; 0.7627 0.2374 0.9877; 0.7690 0.2418 0.4938; 0.7372 0.5049 0.2476; 0.7345 0.5120 0.7485; 0.7684 0.7492 0.0012; 0.7671 0.7430 0.5007", "O": "0.1366 0.1350 0.1125; 0.1191 0.1465 0.3692; 0.1315 0.1464 0.6292; 0.0625 0.1005 0.8773; 0.0725 0.4034 0.1738; 0.1842 0.4112 0.4339; 0.0623 0.4117 0.6837; 0.1797 0.4034 0.9243; 0.1339 0.6430 0.1268; 0.1149 0.6428 0.3767; 0.1313 0.6456 0.6259; 0.1166 0.6464 0.8772; 0.0623 0.9122 0.1677; 0.1811 0.9090 0.4221; 0.0673 0.9063 0.6697; 0.1774 0.9126 0.9460; 0.3888 0.1073 0.1278; 0.3680 0.1033 0.3753; 0.3801 0.1043 0.6273; 0.3503 0.1137 0.8779; 0.3195 0.3395 0.1873; 0.4354 0.3375 0.4334; 0.3155 0.3422 0.6783; 0.4351 0.3428 0.9332; 0.3844 0.6042 0.1258; 0.3661 0.6055 0.3764; 0.3818 0.6075 0.6245; 0.3662 0.6047 0.8751; 0.3163 0.8376 0.1831; 0.4338 0.8384 0.4352; 0.3101 0.8410 0.6859; 0.4302 0.8425 0.9301; 0.6386 0.1418 0.1245; 0.6195 0.1431 0.3744; 0.6315 0.1509 0.6239; 0.6064 0.1450 0.8755; 0.5685 0.4106 0.1783; 0.6822 0.4085 0.4270; 0.5647 0.4145 0.6831; 0.6852 0.4135 0.9270; 0.6369 0.6455 0.1237; 0.6178 0.6434 0.3742; 0.6325 0.6469 0.6239; 0.6173 0.6522 0.8744; 0.5653 0.9085 0.1802; 0.6833 0.9113 0.4302; 0.5628 0.9149 0.6842; 0.6873 0.9187 0.9349; 0.9006 0.0908 0.0895; 0.8705 0.1023 0.3627; 0.8802 0.1016 0.6237; 0.8193 0.3317 0.1779; 0.9356 0.3362 0.4216; 0.8173 0.3487 0.6667; 0.9304 0.3400 0.9295; 0.8866 0.6032 0.1262; 0.8660 0.6045 0.3760; 0.8839 0.6106 0.6265; 0.8676 0.6148 0.8774; 0.8154 0.8344 0.1854; 0.9337 0.8414 0.4294; 0.8150 0.8420 0.6852; 0.9399 0.8643 0.9376"}}, "notes_on_the_results": {"doubts": ["Of the Hf and Zr that could have eight bonds in the tetragonal cell, fewer keep them in r²SCAN (44%) than in r²SCAN+rVV10 (85%). So that cell has distorted there, and part of the difference between the functionals is one of structure.", "In LDA, the Pbcn phase relaxed to a structure nearer to the polar phase. It ended 0.09 Å rms from the pure polar phase, with 0 atoms over 0.7 Å from its sites, and 5% of the way to the monoclinic phase."]}, "run_times": ["one phase's search with PET-MAD, and its r²SCAN+rVV10 relaxations in our DFT code, 5 runs (96 atoms): 191 to 405 s each on 4 vCPUs (AMD EPYC).", "one phase's search with PET-MAD, and its r²SCAN+rVV10 relaxations in our DFT code, 5 runs (96 atoms): 158 to 562 s each on 8 vCPUs (AMD EPYC).", "r²SCAN+rVV10 single points in our DFT code with a vacancy on each distinct site, and relaxations with steps from PET-MAD, 5 runs (95 atoms): 1,628 to 3,335 s each on 8 vCPUs (AMD EPYC).", "tighter r²SCAN+rVV10 relaxations of the phases in our DFT code, 5 runs (95 atoms): 69 to 237 s each on 8 vCPUs (AMD EPYC, Intel Xeon).", "r²SCAN+rVV10 single points in our DFT code, with a search for lower electronic states and Bader charges (95 atoms): 2,706 s on 16 vCPUs (Intel Xeon).", "the phases, bands and saddle relaxed again in r²SCAN, in our DFT code, with steps from PET-MAD (95 atoms): 4,985 s on 8 vCPUs (AMD EPYC).", "tighter r²SCAN relaxations of the phases in our DFT code (95 atoms): 491 s on 8 vCPUs (Intel Xeon).", "r²SCAN single points in our DFT code, with a search for lower electronic states (95 atoms): 682 s on 16 vCPUs (AMD EPYC).", "the phases, bands and saddle relaxed again in PBEsol, in our DFT code, with steps from PET-MAD (95 atoms): 2,624 s on 8 vCPUs (AMD EPYC).", "tighter PBEsol relaxations of the phases in our DFT code (95 atoms): 395 s on 8 vCPUs (Intel Xeon).", "PBEsol single points in our DFT code, with a search for lower electronic states (95 atoms): 122 s on 16 vCPUs (AMD EPYC).", "the phases, bands and saddle relaxed again in LDA, in our DFT code, with steps from PET-MAD (95 atoms): 3,742 s on 8 vCPUs (AMD EPYC).", "tighter LDA relaxations of the phases in our DFT code (95 atoms): 278 s on 8 vCPUs (Intel Xeon).", "LDA single points in our DFT code, with a search for lower electronic states (95 atoms): 105 s on 16 vCPUs (AMD EPYC).", "HSE06 single points in our DFT code, with a search for lower electronic states (95 atoms): 92 s on one H200.", "r²SCAN+rVV10 single points in our DFT code, with a search for lower electronic states (95 atoms): 192 s on 16 vCPUs (AMD EPYC).", "HSE06 single points in our DFT code, with a search for lower electronic states (95 atoms): 100 s on one H100."]}